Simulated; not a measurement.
{"formula": "Ag2Cd3Cl8", "space_group": "C2/m", "property": "electric field gradients and quadrupole couplings", "method": {"name": "r²SCAN+rVV10", "program": "dft", "known_error": "In our tests on 74 crystals, 83 quadrupole couplings of various elements lay typically 10% from the measured ones, and within 25% four times in five, though small ones can be far off."}, "notes": ["The gradients are for atoms at rest. Vzz is the tensor's principal value of largest size. A coupling is the size of eQVzz/h, for the isotope's tabulated quadrupole moment Q (Stone, IAEA, INDC(NDS)-0833, 2021). A site's number counts its element's sites in the structure's order.", "The remaining notes are on the crystal's structure and ground state.", "r²SCAN+rVV10 puts Cu's and Ag's filled d levels too high, so such a compound's gap is typically 1 to 2 eV too narrow, and can close."], "caution": "Some of these results are doubtful; see the notes after them.", "structure": {"cell": {"a": 12.588, "b": 7.905, "c": 6.826, "beta": 112.28}, "sites": [["Ag", "4i", 0.3727, 0, 0.9148], ["Cd", "2a", 0, 0, 0], ["Cd", "4h", 0, 0.2515, 0.5], ["Cl", "4i", 0.1251, 0, 0.7531], ["Cl", "4i", 0.3709, 0, 0.2818], ["Cl", "8j", 0.1214, 0.2263, 0.2675]], "relaxed_in": "r²SCAN+rVV10", "starting_structure": "a calculated one from the Alexandria database"}, "values": {"sites": {"Ag": {"Vzz_1e21_V_per_m2": 10.3, "asymmetry": 0.07}, "Cd1": {"Vzz_1e21_V_per_m2": 5.72, "asymmetry": 0.25}, "Cd2": {"Vzz_1e21_V_per_m2": 3.12, "asymmetry": 0.96}, "Cl1": {"Vzz_1e21_V_per_m2": -0.55, "asymmetry": 0.31, "Vzz_axis": "at 25° to its shortest bond (to Cd)", "isotope": "35Cl", "quadrupole_coupling_size_MHz": 1.09, "highest_NQR_line_MHz": 0.551}, "Cl2": {"Vzz_1e21_V_per_m2": -6.34, "asymmetry": 0.04, "Vzz_axis": "along a", "isotope": "35Cl", "quadrupole_coupling_size_MHz": 12.5, "highest_NQR_line_MHz": 6.26}, "Cl3": {"Vzz_1e21_V_per_m2": -6.91, "asymmetry": 0.21, "Vzz_axis": "at 67° to its shortest bond (to Ag)", "isotope": "35Cl", "quadrupole_coupling_size_MHz": 13.6, "highest_NQR_line_MHz": 6.87}}}, "ground_state": {"method": "r²SCAN+rVV10", "program": "dft", "energy_above_hull_meV_per_atom": 16, "magnetic_order": "none"}, "notes_on_the_results": {"notes": ["By Löwdin's projections, Cl1's p orbital along the axis of Vzz holds 1.89 electrons, and the two across it 1.89 each on average; Cl2's p orbital along the axis of Vzz holds 1.93 electrons, and the two across it 1.86 each on average; Cl3's p orbital along the axis of Vzz holds 1.93 electrons, and the two across it 1.85 each on average. These counts move charge from anions to cations, so they compare only between sites with like neighbours, and to about 0.03 electron. In our tests an imbalance of under 0.2 electron followed the gradient poorly.", "Where the asymmetry is near 1, Vzz's sign and axis say little."]}, "run_times": {"this_property": ["r²SCAN+rVV10 single point with electric field gradients (13 atoms, 144 k-points): 9 s on 16 vCPUs (AMD EPYC).", "r²SCAN+rVV10 single point (13 atoms, 144 k-points): 14 s on 16 vCPUs (AMD EPYC).", "Together these used 6.1 vCPU-minutes."]}}